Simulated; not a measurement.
{"formula": "Cu3TaTe4", "space_group": "P-43m", "property": "point defect", "of": {"defect": "I on Te's site"}, "method": {"name": "HSE06 supercell at one k-point, with the atoms held where r²SCAN+rVV10 left them after a search in PBEsol, and corrected for its size", "program": "VASP 6.6.1, with our DFT code for the band gap and the permittivities, and pydefect 0.10.1 for the correction", "known_error": "Twenty donors' levels were 0.13 eV from measured ones on average, but the eight deeper than 0.1 eV were 0.3 off and the worst 1.2."}, "notes": ["Charges from +1 to −1 were calculated, in a supercell of 48 atoms whose images lie 10.2 Å apart. There, at one mean-value k-point, away from Γ, VASP relaxed eleven defect structures with PBEsol, and then, with r²SCAN+rVV10, the best at each charge that the defect held. A relaxation stops, often at its first step in the second functional, once it is predicted to gain under 4 meV more in the first or 8 meV in the second, and that gain is counted. One that runs out of steps may have up to 50 meV left. The size correction (after Kumagai and Oba) uses a static permittivity of 9.2.", "Only the nearest neighbours are listed, so longer bonds may be left out.", "The remaining notes are on the crystal's structure and ground state.", "r²SCAN+rVV10 puts Cu's and Ag's filled d levels too high, so such a compound's gap is typically 0.6 to 1.1 eV too narrow, and can close."], "caution": "Some of these results are doubtful; see the notes after them.", "values": {"host_band_gap_eV": 1.72, "stable_charges": [1, 0], "further_charges_may_be_stable": true, "transition_levels": [{"charges": "+1/0", "above_valence_band_eV": 1.21, "below_conduction_band_eV": 0.51}]}, "structure": {"cell": {"a": 5.903}, "sites": [["Cu", "3c", 0, 0.5, 0.5], ["Ta", "1b", 0.5, 0.5, 0.5], ["Te", "4e", 0.2409, 0.2409, 0.2409]], "relaxed_in": "r²SCAN+rVV10", "starting_structure": "a calculated one from the Materials Project"}, "ground_state": {"method": "r²SCAN+rVV10", "program": "our DFT code", "energy_above_hull_meV_per_atom": 0, "magnetic_order": "none"}, "notes_on_the_results": {"notes": ["VASP then ran HSE06 on four of the defect's structures and on the perfect cell, with the atoms held. Those are the states that were stable in r²SCAN or might become so, and the hybrid hasn't tested any other charge. The valence-band top is the perfect cell's highest level, moved by r²SCAN's step from its k-point to the true top, and the gap of 1.7 eV is HSE06's by our DFT code. These values leave out spin–orbit coupling, which narrows the ground state's gap by 0.09 eV.", "As the Fermi level rises through the gap, the defect's charge goes from +1 to 0. (+1/0) lies 1.21 eV above the valence-band top and 0.51 eV below the conduction-band bottom. No negative state was found to be stable in the gap (but no starting structure put a second electron into the first one's distortion).", "Counting from the valence-band top, the study from r²SCAN+rVV10's energies, in the same gap, has (+1/0) at 1.20 eV. That study's energy at a charge of 0 isn't plain r²SCAN's, whose self-interaction tends to spread a carrier. The trapped electron's energy is taken from its orbital, as calculated in the same structure without that carrier. Not all of that study's levels are settled.", "At a charge of +1, it has 3 Cu at 2.69 Å and 1 Ta at 2.69 Å, where Te had 3 Cu at 2.59 Å and 1 Ta at 2.65 Å. At a charge of 0, with one unpaired electron and 69% of the atoms' spin on one Ta, it has 3 Cu at 2.70 to 2.75 Å and 1 Ta at 2.76 Å, where Te had 3 Cu at 2.59 Å and 1 Ta at 2.65 Å.", "With self-interaction taken out, the study in r²SCAN traps an electron 0.51 eV from the conduction-band bottom, at a charge of 0. Methods can differ by half an eV or more on such a carrier, even on one structure.", "At a charge of −1 the extra electrons spread widely from each of the search's usual starting structures that settled in PBEsol, whose conduction band lies too low. So four distorted starting structures were relaxed again at a k-point where that band lies 0.23 eV higher. None gave a settled structure with those electrons localised in the gap. A DX centre isn't ruled out."]}, "run_times": {"this_property": ["Our DFT code, r²SCAN single point, 2 runs (8 atoms): 6 s (54 k-points) and 14 s (256 k-points) on 4 vCPUs.", "Our DFT code, r²SCAN single point with band energies, 3 runs (8 atoms): from 7 s (5×5×5 k-mesh, bands at 4 k-points) to 19 s (54 k-points, bands at 29 k-points) on 4 vCPUs, summing to 38 s.", "Our DFT code, HSE06 single point with band energies (8 atoms, 5×5×5 k-mesh, bands at 6 k-points): 1.9 min on 16 vCPUs (Intel Xeon).", "Our DFT code, r²SCAN DFPT Γ-point phonons, permittivity and Born charges with their ground state (8 atoms, 5×5×5 k-mesh, further k-points of its own for the field's response): 22 s on 16 vCPUs (AMD EPYC).", "pydefect, finite-size charge corrections, 17 runs: 2 to 3 s each on 4 vCPUs, summing to 38 s.", "Its runs, timed or not, include those on the perfect crystal, and the semilocal search for the defect's structures."]}}